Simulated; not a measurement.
{"series": "Wet etching by H₂O₂, as an oxidant, with 3 further water molecules: MH₂(OH)–M′H₃", "what_changes": "the elements M and M′", "about": "These values are gathered from the members' own records, and the series may have further members that aren't given here. A pair of members is compared in the methods that have both. The methods disagree on it if two put it in opposite orders, each by more than any stated margin, and it's otherwise too close to tell if one is within that margin. Signs are counted likewise. A percentage is null where the mean size is within the margin. Agreement between methods doesn't show that they're right.", "quantities": [{"quantity": "the free-energy barrier at 25 °C, in kJ/mol, as the largest rise from the separate reactants, their complex or an intermediate", "methods_and_checks": ["Each cluster is a free molecule, whose name gives the bond that breaks after a dash, or as atoms 1 and 2 of its SMILES, and one step's rate isn't a film's etch rate. The functionals' values are def2-TZVPD single points by PySCF 2.15.1, in SMD water unless another continuum is named, on B3LYP-D4's structures, which a learned potential proposed, and with B3LYP-D4's vibrations. Any CCSD(T) is Psi4 1.11's DLPNO, with MP2's correction to the basis limit and ωB97M-V's solvation. The separate reactants are the cluster alone, and the etchant with its waters, each at 1 mol/L but for water, which is pure. Every method's barrier is along the path whose top is the lowest found by ωB97M-V, though it may start from a minimum beside that path, and every method's highest free energy is on that same path, which needn't be the lowest by the other methods. These calculations missed their check against measurements. ωB97M-V's barriers are 13 kJ/mol (17%) off on average for molecules in water, and order 49 of 53 clearly different pairs rightly, but its differences are about as far off as the measured ones are large. Against films' etch rates it's 27 kJ/mol (30%) off for Si, Ge and their compounds, and 44 (54%) too low for metals' oxides. It orders only 24 of 35 clear pairs of films rightly, and wrongly makes nitride faster than silica in dilute HF, and Ge slower than Si in H₂O₂.", "In our oxidations by peroxides, ωB97M-V is on average 14 kJ/mol (about 12% of the barrier) above CCSD(T) at 100 highest saddles whose O–O is over 1.7 Å, by up to 49, but on average level with it at 292 shorter ones. So a barrier with a long O–O is probably too high, and its choice between two mechanisms with unlike O–O lengths is unreliable.", "The products' complex is the lowest oxidised form that was found, which may lie further steps beyond the last saddle."], "members": [{"member": "SiH₂(OH)–SiH₃", "note": "Oxidation in several steps.", "ωB97M-V": 90.0, "PBE0-D3(BJ)": 74.0, "r²SCAN-D4": 58.1, "LC-ωPBE-D3(BJ)": 109.3, "CCSD(T)": 91.3, "ωB97M-V in C-PCM": 86.1}, {"member": "SiH₂(OH)–GeH₃", "note": "Oxidation in several steps.", "ωB97M-V": 89.5, "PBE0-D3(BJ)": 79.6, "r²SCAN-D4": 65.3, "LC-ωPBE-D3(BJ)": 108.4, "ωB97M-V in C-PCM": 88.3}, {"member": "GeH₂(OH)–SiH₃", "note": "Oxidation in several steps.", "ωB97M-V": 95.7, "PBE0-D3(BJ)": 88.1, "r²SCAN-D4": 64.9, "LC-ωPBE-D3(BJ)": 125.0, "ωB97M-V in C-PCM": 89.0}, {"member": "GeH₂(OH)–GeH₃", "note": "Oxidation in several steps.", "ωB97M-V": 148.3, "PBE0-D3(BJ)": 137.7, "r²SCAN-D4": 104.5, "LC-ωPBE-D3(BJ)": 171.2, "ωB97M-V in C-PCM": 151.5}, {"member": "SiH₂(OH)–SnH₃", "note": "Oxidation in several steps.", "ωB97M-V": 75.6, "PBE0-D3(BJ)": 70.2, "LC-ωPBE-D3(BJ)": 91.0, "CCSD(T)": 89.5, "ωB97M-V in C-PCM": 85.2}, {"member": "GeH₂(OH)–SnH₃", "note": "Oxidation in several steps.", "ωB97M-V": 128.2, "PBE0-D3(BJ)": 120.2, "LC-ωPBE-D3(BJ)": 146.0, "ωB97M-V in C-PCM": 130.0}]}, {"quantity": "the path's highest free energy above the separate reactants at 25 °C, in kJ/mol", "methods_and_checks": ["Each cluster is a free molecule, whose name gives the bond that breaks after a dash, or as atoms 1 and 2 of its SMILES, and one step's rate isn't a film's etch rate. The functionals' values are def2-TZVPD single points by PySCF 2.15.1, in SMD water unless another continuum is named, on B3LYP-D4's structures, which a learned potential proposed, and with B3LYP-D4's vibrations. Any CCSD(T) is Psi4 1.11's DLPNO, with MP2's correction to the basis limit and ωB97M-V's solvation. The separate reactants are the cluster alone, and the etchant with its waters, each at 1 mol/L but for water, which is pure. Every method's barrier is along the path whose top is the lowest found by ωB97M-V, though it may start from a minimum beside that path, and every method's highest free energy is on that same path, which needn't be the lowest by the other methods. These calculations missed their check against measurements. ωB97M-V's barriers are 13 kJ/mol (17%) off on average for molecules in water, and order 49 of 53 clearly different pairs rightly, but its differences are about as far off as the measured ones are large. Against films' etch rates it's 27 kJ/mol (30%) off for Si, Ge and their compounds, and 44 (54%) too low for metals' oxides. It orders only 24 of 35 clear pairs of films rightly, and wrongly makes nitride faster than silica in dilute HF, and Ge slower than Si in H₂O₂.", "In our oxidations by peroxides, ωB97M-V is on average 14 kJ/mol (about 12% of the barrier) above CCSD(T) at 100 highest saddles whose O–O is over 1.7 Å, by up to 49, but on average level with it at 292 shorter ones. So a barrier with a long O–O is probably too high, and its choice between two mechanisms with unlike O–O lengths is unreliable.", "The products' complex is the lowest oxidised form that was found, which may lie further steps beyond the last saddle."], "members": [{"member": "SiH₂(OH)–SiH₃", "ωB97M-V": 90.0, "PBE0-D3(BJ)": 74.0, "r²SCAN-D4": 58.1, "LC-ωPBE-D3(BJ)": 109.3, "CCSD(T)": 91.3, "ωB97M-V in C-PCM": 86.1}, {"member": "SiH₂(OH)–GeH₃", "ωB97M-V": 89.5, "PBE0-D3(BJ)": 79.6, "r²SCAN-D4": 65.3, "LC-ωPBE-D3(BJ)": 108.4, "ωB97M-V in C-PCM": 88.3}, {"member": "GeH₂(OH)–SiH₃", "ωB97M-V": 95.7, "PBE0-D3(BJ)": 88.1, "r²SCAN-D4": 64.9, "LC-ωPBE-D3(BJ)": 125.0, "ωB97M-V in C-PCM": 89.0}, {"member": "GeH₂(OH)–GeH₃", "ωB97M-V": 148.3, "PBE0-D3(BJ)": 137.7, "r²SCAN-D4": 104.5, "LC-ωPBE-D3(BJ)": 171.2, "ωB97M-V in C-PCM": 151.5}, {"member": "SiH₂(OH)–SnH₃", "ωB97M-V": 75.6, "PBE0-D3(BJ)": 70.2, "LC-ωPBE-D3(BJ)": 91.0, "CCSD(T)": 89.5, "ωB97M-V in C-PCM": 85.2}, {"member": "GeH₂(OH)–SnH₃", "ωB97M-V": 128.2, "PBE0-D3(BJ)": 120.2, "LC-ωPBE-D3(BJ)": 146.0, "ωB97M-V in C-PCM": 130.0}]}, {"quantity": "the free energy of the whole reaction with the neutral reagent, between separate molecules with no explicit water at 25 °C, in kJ/mol", "methods_and_checks": ["Each cluster is a free molecule, whose name gives the bond that breaks after a dash, or as atoms 1 and 2 of its SMILES, and one step's rate isn't a film's etch rate. The functionals' values are def2-TZVPD single points by PySCF 2.15.1, in SMD water unless another continuum is named, on B3LYP-D4's structures, which a learned potential proposed, and with B3LYP-D4's vibrations. Any CCSD(T) is Psi4 1.11's DLPNO, with MP2's correction to the basis limit and ωB97M-V's solvation. The separate reactants are the cluster alone, and the etchant with its waters, each at 1 mol/L but for water, which is pure.", "Against eight measured equilibria, ωB97M-V's net reactions are 28 kJ/mol (109%) too favourable for the four in which HF replaces a borate's OH, and 6 (47%) off on average for the rest."], "members": [{"member": "SiH₂(OH)–SiH₃", "ωB97M-V": -537.0, "PBE0-D3(BJ)": -510.4, "r²SCAN-D4": -525.4, "LC-ωPBE-D3(BJ)": -524.8, "CCSD(T)": -546.7, "ωB97M-V in C-PCM": -539.2}, {"member": "SiH₂(OH)–GeH₃", "ωB97M-V": -461.5, "PBE0-D3(BJ)": -439.8, "r²SCAN-D4": -451.2, "LC-ωPBE-D3(BJ)": -454.2, "CCSD(T)": -468.3, "ωB97M-V in C-PCM": -458.6}, {"member": "GeH₂(OH)–SiH₃", "ωB97M-V": -450.9, "PBE0-D3(BJ)": -429.9, "r²SCAN-D4": -442.4, "LC-ωPBE-D3(BJ)": -444.5, "CCSD(T)": -459.1, "ωB97M-V in C-PCM": -449.1}, {"member": "GeH₂(OH)–GeH₃", "ωB97M-V": -370.8, "PBE0-D3(BJ)": -354.2, "r²SCAN-D4": -364.3, "LC-ωPBE-D3(BJ)": -369.0, "CCSD(T)": -378.1, "ωB97M-V in C-PCM": -367.5}, {"member": "SiH₂(OH)–SnH₃", "ωB97M-V": -458.2, "PBE0-D3(BJ)": -435.7, "r²SCAN-D4": -450.5, "LC-ωPBE-D3(BJ)": -452.5, "CCSD(T)": -470.6, "ωB97M-V in C-PCM": -451.0}, {"member": "GeH₂(OH)–SnH₃", "ωB97M-V": -358.6, "PBE0-D3(BJ)": -341.7, "r²SCAN-D4": -354.9, "LC-ωPBE-D3(BJ)": -359.0, "CCSD(T)": -371.2, "ωB97M-V in C-PCM": -353.1}], "agreement": {"margin": 4.0, "all methods": {"on_each_member's_sign": {"agree": 6, "disagree": 0}, "on_each_pair's_order": {"agree": 13, "disagree": 0, "too_close_to_tell": 2}}, "PBE0-D3(BJ) against ωB97M-V": {"on_each_member's_sign": {"agree": 6, "disagree": 0}, "on_each_pair's_order": {"agree": 14, "disagree": 0, "too_close_to_tell": 1}, "mean_difference": 20.9, "mean_absolute_difference_as_percent_of_the_mean_size": 4.8, "mean_absolute_difference_in_changes_between_members_as_percent_of_their_mean_size": 5.8}, "r²SCAN-D4 against ωB97M-V": {"on_each_member's_sign": {"agree": 6, "disagree": 0}, "on_each_pair's_order": {"agree": 14, "disagree": 0, "too_close_to_tell": 1}, "mean_difference": 8.05, "mean_absolute_difference_as_percent_of_the_mean_size": 1.8, "mean_absolute_difference_in_changes_between_members_as_percent_of_their_mean_size": 4.4}, "LC-ωPBE-D3(BJ) against ωB97M-V": {"on_each_member's_sign": {"agree": 6, "disagree": 0}, "on_each_pair's_order": {"agree": 14, "disagree": 0, "too_close_to_tell": 1}, "mean_difference": 5.5, "mean_absolute_difference_as_percent_of_the_mean_size": 1.3, "mean_absolute_difference_in_changes_between_members_as_percent_of_their_mean_size": 6.8}, "CCSD(T) against ωB97M-V": {"on_each_member's_sign": {"agree": 6, "disagree": 0}, "on_each_pair's_order": {"agree": 14, "disagree": 0, "too_close_to_tell": 1}, "mean_difference": -9.5, "mean_absolute_difference_as_percent_of_the_mean_size": 2.2, "mean_absolute_difference_in_changes_between_members_as_percent_of_their_mean_size": 3.9}, "ωB97M-V in C-PCM against ωB97M-V": {"on_each_member's_sign": {"agree": 6, "disagree": 0}, "on_each_pair's_order": {"agree": 13, "disagree": 0, "too_close_to_tell": 2}, "mean_difference": 3.08, "mean_absolute_difference_as_percent_of_the_mean_size": 0.9, "mean_absolute_difference_in_changes_between_members_as_percent_of_their_mean_size": 5.0}}}]}